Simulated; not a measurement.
{"layers_of": "SiCl", "formula": "SiCl", "series": "Only the coverage changes.", "face": "C54-TiSi₂(131)", "about": "Part of a network of reactions for the thermal atomic layer deposition of TiSi2 on itself. The slab was cut from the crystal at rev-vdW-DF2's lattice (a = 4.805, b = 8.267, c = 8.541 Å), and is 7.5 Å thick, with its lowest 50% of atoms held and Si and Ti outermost. In rev-vdW-DF2 its surface energy is 10% above that of the lowest face that was tried, (111), at chemical potentials midway between those of the film's equilibria with its two neighbouring solids. In rev-vdW-DF2's tests of this slab with Cl, CO and an adatom, a finer k-mesh than the energies' moved an energy of adsorption by up to 0.01 eV (0.8%), a wider cell (where the site was the same) by 0.008 eV (0.5%), and more held layers by 0.01 eV (0.7%), where the percentages are of those energies' mean size. By rev-vdW-DF2's static energies this ending would take up more Si even at the film's Si-poor limit, so a lone fragment here binds to a face that would probably be partly covered. The film is taken to be this form of the crystal, though it may grow in another, or be amorphous.", "method": "Plane-wave PAW DFT in our DFT code. rev-vdW-DF2 made the structures and vibrations, from starts that learned potentials proposed, and r²SCAN+rVV10, optB88-vdW and RPBE are single points on those structures. optB88-vdW is close kin to rev-vdW-DF2, so their agreement shows little. RPBE has no dispersion, so it binds large fragments too weakly, to the slab and to each other. A star marks what is adsorbed. Energies are electronic, with no zero-point energy unless they say so. PET-MAD ran with D3 dispersion. The slab is Ti24Si48, with its lowest 36 atoms held, in a cell of 1.11 nm² by 25 Å, with a dipole correction. Its k-mesh is 2×2 shifted for structures and 3×3 shifted for energies, which are extrapolated from a Gaussian smearing of 0.2 eV. Each energy had a search for lower electronic states. rev-vdW-DF2's also tested for a magnet, and the other methods have spin only where it found one. Each layer is the lowest that was found with every copy whole and touching the slab, and with no atom of the slab over about 1.8 Å from its site. It has to repeat with the cell, so an order that doesn't fit is missed. Copies may not come within bonding distance, of about 1.25 single bonds, except by metal, Si or B atoms, or as bare P. Nothing here tests a layer against breaking up, or against a compound of the film.", "known_errors": ["Against 9 binding energies of H, O and small molecules on Ru, Rh and Ir, derived from measurements, the mean absolute error was 0.33 eV (29% of the mean size) in rev-vdW-DF2, 0.49 (43%) in r²SCAN+rVV10, 0.33 (29%) in optB88-vdW and 0.29 (25%) in RPBE. In rev-vdW-DF2, all of them were too strong. RPBE's error is mostly that of NH₃ and two alkanes, which it binds too weakly or not at all. In rev-vdW-DF2, 7 differences between them of over 0.2 eV (0.61 on average) were 25% off, and 100% had the right sign. So rev-vdW-DF2 missed our pass mark (0.2 eV and 25%, with differences under 50% off and 85% right in sign). Trends between faces are barely tested. No measured case had a halogen, a precursor or a large ligand, or was on Mo or a compound.", "Against the 7 densest layers seen in vacuum on Ru and Rh, the mean absolute error was 0.10 of a layer (17% of the mean size) in rev-vdW-DF2, 0.14 (23%) in r²SCAN+rVV10, 0.10 (17%) in optB88-vdW and 0.08 (14%) in RPBE. Ours end where one more molecule binds by under 30 kT, partly at assumed temperatures, and Cl's and Br's were 56% and 31% too dense in rev-vdW-DF2, though slow sticking may limit the measured ones. Against 2 measured falls of binding with coverage on Ru, the mean absolute error was 0.18 eV (41% of the mean size) in rev-vdW-DF2, 0.15 (34%) in r²SCAN+rVV10, 0.18 (40%) in optB88-vdW and 0.07 (16%) in RPBE. So rev-vdW-DF2 met our pass mark (20% in the layers, and 0.2 eV and 50% in the falls). No measured case was of a large ligand, or on Mo or a compound.", "For 42 random fragments and faces, a search twice as long from another seed differed by 0.010 eV a copy on average over 216 counts (4% of their mean change with coverage), and 0.24 at worst, where no atom of the slab had moved by over 0.8 Å. Where one had, it was 0.037 eV a copy on average over 69 counts (11% of their mean change with coverage), and 0.23 at worst.", "In 54 random cases with no spin in the narrower cells, VASP's r²SCAN+rVV10 gave the changes in a copy's mean energy with coverage within 0.011 eV of this program's on average (2.4% of their mean size), and 0.05 eV at worst."], "search": "At each count the learned potential PET-MAD began 80 to 112 relaxations, of ordered and random arrangements and of changes to the lowest. Another learned potential also ranked the lowest, with short anneals. DFT relaxed up to 4 of each count, and a lower one may exist.", "reaction": "SiH4(g) + HCl(g) → SiCl* + 2.5 H2(g)", "how_to_read": "A further copy's energy is the mean for those added since the row before. Structures have z from the clean slab's highest atom. Only the last listed copy vibrates, with everything else still, and it needn't be a typical one.", "clean_face_in_rev-vdW-DF2": {"sides_Å": [[11.3, 0.0], [-0.33, 9.78]], "repeats_of_its_smallest_cell": 3, "work_function_eV": 4.38, "highest_atoms_Å": "Si 7.23 2.15 -2.34; Si 3.25 8.67 -2.34; Si 10.89 5.41 -2.34; Ti 9.73 1.04 -2.31; Ti 5.75 7.56 -2.31; Ti 2.09 4.30 -2.31; Si 4.61 3.26 -2.24; Si 0.95 0.00 -2.24; Si 8.27 6.52 -2.24; Si 8.34 4.55 -0.61; Si 4.68 1.29 -0.61; Si 0.70 7.81 -0.61; Ti 10.79 3.55 -0.62; Ti 7.13 0.28 -0.62; Ti 3.15 6.81 -0.62; Si 1.98 2.47 -0.55; Si 9.29 8.99 -0.55; Si 5.63 5.73 -0.55; Si 11.26 1.05 -0.03; Si 7.28 7.57 -0.03; Si 3.62 4.31 -0.03; Ti 6.21 3.27 -0.07; Ti 2.55 0.00 -0.07; Ti 9.87 6.53 -0.07; Si 8.75 2.11 0.00; Si 4.76 8.63 0.00; Si 1.10 5.37 0.00"}, "layers": [{"copies": 1, "per_nm²": 0.9, "each_further_copy_eV": {"rev-vdW-DF2": -1.82, "r²SCAN+rVV10": -1.91, "optB88-vdW": -1.75, "RPBE": -1.36, "range": "0.55 eV, 32% of their mean size (0.16 eV without RPBE)", "signs": "agree"}, "in_rev-vdW-DF2": {"copies_by_their_bonds": {"Si to 3 Si and 2 Ti": 1}, "bonds_to_the_slab_Å": {"Si–Si": "2.36 to 2.47", "Si–Ti": "2.77 to 2.89"}, "mean_bader_charge_e": -0.42, "work_function_eV": 4.71, "largest_move_of_a_slab_atom_Å": 0.21, "the_last_copy's_wavenumbers_cm-1": "33 59 175 214 284 520", "structure_Å": "Si 3.68 2.33 1.04; Cl 3.87 2.27 3.12"}}, {"copies": 4, "per_nm²": 3.6, "each_further_copy_eV": {"rev-vdW-DF2": -1.74, "r²SCAN+rVV10": -1.71, "optB88-vdW": -1.66, "RPBE": -1.07, "range": "0.67 eV, 43% of their mean size (0.08 eV without RPBE)", "signs": "agree"}, "mean_of_all_copies_eV": {"rev-vdW-DF2": -1.76, "r²SCAN+rVV10": -1.76, "optB88-vdW": -1.68, "RPBE": -1.15}, "in_rev-vdW-DF2": {"copies_by_their_bonds": {"Cl to 1 Ti; Si to 3 Si and 2 Ti": 2, "Si to 3 Si and 2 Ti": 1, "Si to 1 Si and 2 Ti": 1}, "bonds_to_the_slab_Å": {"Cl–Ti": "2.48 to 2.64", "Si–Si": "2.35 to 2.63", "Si–Ti": "2.48 to 2.98"}, "to_the_nearest_other_copy_Å": "3.16 to 3.52", "mean_bader_charge_e": -0.35, "work_function_eV": 5.11, "largest_move_of_a_slab_atom_Å": 0.23, "the_last_copy_is_bonded": "Si to 1 Si and 2 Ti", "the_last_copy's_wavenumbers_cm-1": "48 58 161 183 213 534", "structure_Å": "Si 11.29 8.88 1.12; Cl 10.29 7.46 2.48; Si 3.64 2.24 1.23; Cl 5.59 2.74 2.38; Si 7.31 5.61 1.14; Cl 7.35 5.66 3.21; Si 2.96 7.90 1.55; Cl 3.38 7.64 3.57"}}, {"copies": 6, "per_nm²": 5.4, "each_further_copy_eV": {"rev-vdW-DF2": -1.31, "r²SCAN+rVV10": -1.31, "optB88-vdW": -1.23, "RPBE": -0.71, "range": "0.60 eV, 53% of their mean size (0.08 eV without RPBE)", "signs": "agree"}, "mean_of_all_copies_eV": {"rev-vdW-DF2": -1.61, "r²SCAN+rVV10": -1.61, "optB88-vdW": -1.53, "RPBE": -1.0}, "in_rev-vdW-DF2": {"copies_by_their_bonds": {"Cl to 1 Ti; Si to 3 Si and 2 Ti": 2, "Si to 3 Si and 2 Ti": 1, "Si to 2 Si and 2 Ti": 1, "Si to 2 Si and 1 Ti": 1, "Si to 1 Si and 2 Ti": 1}, "bonds_to_the_slab_Å": {"Cl–Ti": "2.58 to 2.67", "Si–Si": "2.32 to 2.65", "Si–Ti": "2.52 to 3.04"}, "to_the_nearest_other_copy_Å": "2.38 to 3.68", "contacts_of_bonding_length_between_copies": {"Si–Si": 2}, "mean_bader_charge_e": -0.28, "work_function_eV": 5.21, "largest_move_of_a_slab_atom_Å": 0.32, "the_last_copy_is_bonded": "Si to 1 Si and 2 Ti", "the_last_copy's_wavenumbers_cm-1": "69 99 160 213 258 523", "structure_Å": "Si 3.68 2.10 1.21; Cl 5.46 2.63 2.47; Si 7.35 5.54 1.28; Cl 6.59 6.10 3.15; Si 11.23 8.92 1.16; Cl 10.40 7.38 2.51; Si 9.25 4.13 1.52; Cl 9.86 3.84 3.50; Si 2.60 5.65 1.67; Cl 2.56 5.13 3.66; Si 3.13 8.20 1.68; Cl 3.80 8.38 3.64"}}, {"copies": 8, "per_nm²": 7.2, "each_further_copy_eV": {"rev-vdW-DF2": -1.1, "r²SCAN+rVV10": -1.0, "optB88-vdW": -1.06, "RPBE": -0.4, "range": "0.70 eV, 79% of their mean size (0.10 eV without RPBE)", "signs": "agree"}, "mean_of_all_copies_eV": {"rev-vdW-DF2": -1.48, "r²SCAN+rVV10": -1.46, "optB88-vdW": -1.42, "RPBE": -0.85}, "in_rev-vdW-DF2": {"copies_by_their_bonds": {"Si to 1 Si and 2 Ti": 2, "Si to 1 Si and 1 Ti": 2, "Si to 3 Si and 2 Ti": 1, "Si to 2 Si and 1 Ti": 1, "Cl to 1 Ti; Si to 3 Si and 2 Ti": 1, "Si to 2 Si and 2 Ti": 1}, "bonds_to_the_slab_Å": {"Cl–Ti": "2.68", "Si–Si": "2.33 to 2.67", "Si–Ti": "2.42 to 2.99"}, "to_the_nearest_other_copy_Å": "2.35 to 3.35", "contacts_of_bonding_length_between_copies": {"Si–Si": 4}, "mean_bader_charge_e": -0.22, "work_function_eV": 5.36, "largest_move_of_a_slab_atom_Å": 0.4, "the_last_copy_is_bonded": "Si to 1 Si and 1 Ti", "the_last_copy's_wavenumbers_cm-1": "91 100 168 227 344 517", "structure_Å": "Si 7.30 5.58 1.27; Cl 6.70 6.36 3.12; Si 2.57 5.69 1.75; Cl 2.18 5.47 3.75; Si 11.19 8.91 1.09; Cl 10.39 7.43 2.50; Si 6.88 1.17 1.59; Cl 7.57 0.86 3.52; Si 3.00 1.46 1.85; Cl 1.73 1.73 3.49; Si 3.12 8.22 1.67; Cl 3.90 8.49 3.58; Si 9.18 4.13 1.51; Cl 9.72 3.86 3.50; Si 4.91 2.80 2.10; Cl 5.11 3.41 4.07"}}, {"copies": 10, "per_nm²": 9.0, "each_further_copy_eV": {"rev-vdW-DF2": -0.82, "r²SCAN+rVV10": -0.87, "optB88-vdW": -0.71, "RPBE": 0.08, "range": "0.95 eV, 153% of their mean size (0.16 eV without RPBE)", "signs": "differ, but only by RPBE's"}, "mean_of_all_copies_eV": {"rev-vdW-DF2": -1.35, "r²SCAN+rVV10": -1.34, "optB88-vdW": -1.27, "RPBE": -0.66}, "in_rev-vdW-DF2": {"copies_by_their_bonds": {"Si to 1 Si and 1 Ti": 2, "Si to 3 Si and 2 Ti": 2, "Si to 2 Si and 1 Ti": 2, "Si to 1 Si and 2 Ti": 2, "Si to 2 Ti": 1, "Si to 1 Ti": 1}, "bonds_to_the_slab_Å": {"Si–Si": "2.31 to 2.71", "Si–Ti": "2.48 to 2.96"}, "to_the_nearest_other_copy_Å": "2.33 to 3.32", "contacts_of_bonding_length_between_copies": {"Si–Si": 10}, "mean_bader_charge_e": -0.17, "work_function_eV": 5.49, "largest_move_of_a_slab_atom_Å": 0.35, "the_last_copy_is_bonded": "Si to 2 Si and 1 Ti", "the_last_copy's_wavenumbers_cm-1": "105 133 189 224 246 520", "structure_Å": "Si 10.33 7.91 1.86; Cl 9.31 8.20 3.63; Si 7.40 5.58 1.16; Cl 6.46 6.58 2.76; Si 9.83 4.81 1.81; Cl 10.66 5.16 3.70; Si 2.53 5.76 1.74; Cl 2.80 5.26 3.72; Si 7.43 1.21 1.66; Cl 7.11 0.42 3.56; Si 3.13 8.15 1.71; Cl 4.05 8.41 3.53; Si 3.72 2.21 1.17; Cl 4.00 2.21 3.21; Si 7.60 3.49 2.35; Cl 7.19 3.73 4.36; Si 1.23 -0.49 2.03; Cl 1.49 -0.04 4.04; Si 9.87 2.35 1.80; Cl 10.37 1.93 3.76"}}, {"copies": 11, "per_nm²": 10.0, "each_further_copy_eV": {"rev-vdW-DF2": 0.07, "r²SCAN+rVV10": 0.28, "optB88-vdW": 0.2, "RPBE": 1.19, "range": "1.12 eV, 257% of their mean size (0.21 eV without RPBE)", "signs": "agree"}, "mean_of_all_copies_eV": {"rev-vdW-DF2": -1.22, "r²SCAN+rVV10": -1.19, "optB88-vdW": -1.14, "RPBE": -0.5}, "in_rev-vdW-DF2": {"copies_by_their_bonds": {"Si to 1 Si and 2 Ti": 3, "Si to 1 Si and 1 Ti": 2, "Si to 3 Si and 2 Ti": 2, "Si to 2 Si and 1 Ti": 2, "Si to 1 Ti": 2}, "bonds_to_the_slab_Å": {"Si–Si": "2.34 to 2.89", "Si–Ti": "2.48 to 3.06"}, "to_the_nearest_other_copy_Å": "2.30 to 3.11", "contacts_of_bonding_length_between_copies": {"Si–Si": 11}, "mean_bader_charge_e": -0.15, "work_function_eV": 5.49, "largest_move_of_a_slab_atom_Å": 0.38, "the_last_copy_is_bonded": "Si to 1 Ti", "the_last_copy's_wavenumbers_cm-1": "114 131 164 178 353 500", "structure_Å": "Si 10.03 4.66 1.68; Cl 9.06 3.74 3.31; Si 0.15 6.54 2.36; Cl -0.27 6.40 4.41; Si 3.91 2.16 1.18; Cl 3.94 1.94 3.23; Si 0.87 3.69 1.72; Cl 0.85 2.51 3.42; Si 10.81 8.90 1.28; Cl 9.75 9.81 2.86; Si 2.42 5.54 1.75; Cl 3.01 5.36 3.75; Si 6.56 11.15 1.53; Cl 6.82 10.87 3.56; Si 3.53 7.88 1.73; Cl 4.87 8.06 3.29; Si 1.85 -1.12 2.53; Cl 1.93 -0.55 4.50; Si 7.88 6.43 1.95; Cl 7.94 7.30 3.83; Si 6.62 4.46 2.06; Cl 5.99 4.38 4.03"}}, {"copies": 12, "per_nm²": 10.9, "each_further_copy_eV": {"rev-vdW-DF2": 0.32, "r²SCAN+rVV10": 0.49, "optB88-vdW": 0.45, "RPBE": 1.44, "range": "1.12 eV, 166% of their mean size (0.17 eV without RPBE)", "signs": "agree"}, "mean_of_all_copies_eV": {"rev-vdW-DF2": -1.09, "r²SCAN+rVV10": -1.05, "optB88-vdW": -1.01, "RPBE": -0.33}, "in_rev-vdW-DF2": {"copies_by_their_bonds": {"Si to 1 Si and 2 Ti": 3, "Si to 1 Si and 1 Ti": 3, "Si to 2 Si and 1 Ti": 2, "Si to 2 Ti": 1, "Si to 3 Si and 2 Ti": 1, "Si to 2 Si": 1, "Si to 1 Ti": 1}, "bonds_to_the_slab_Å": {"Si–Si": "2.34 to 2.91", "Si–Ti": "2.48 to 3.06"}, "to_the_nearest_other_copy_Å": "2.34 to 2.56", "contacts_of_bonding_length_between_copies": {"Si–Si": 15}, "mean_bader_charge_e": -0.15, "work_function_eV": 5.55, "largest_move_of_a_slab_atom_Å": 0.38, "the_last_copy_is_bonded": "Si to 1 Si and 1 Ti", "the_last_copy's_wavenumbers_cm-1": "120 147 163 166 363 493", "structure_Å": "Si 9.87 2.16 1.80; Cl 10.22 1.46 3.72; Si 7.53 1.03 1.61; Cl 7.48 -0.17 3.29; Si 2.74 5.67 1.67; Cl 1.52 6.27 3.31; Si 9.74 4.63 1.96; Cl 10.15 4.79 3.99; Si 7.48 5.58 1.26; Cl 6.91 6.33 3.12; Si 3.33 8.14 1.64; Cl 4.23 7.92 3.48; Si 2.22 3.25 1.73; Cl 1.53 3.00 3.65; Si 4.10 1.82 1.69; Cl 4.64 1.23 3.61; Si 7.58 3.28 2.42; Cl 7.38 3.16 4.46; Si 4.57 4.23 2.31; Cl 4.45 4.42 4.38; Si 0.93 9.31 2.13; Cl 1.36 9.57 4.14; Si 10.42 7.83 2.03; Cl 9.73 7.90 3.99"}}], "denser_layers": "With 13 copies PET-MAD's relaxations left no such layer: a copy broke up (31 starts); a copy rose out of contact with the slab (1 start). DFT didn't try that count. So the last row is where the search ended, and a real layer may saturate before or after it.", "lower_structures": ["In rev-vdW-DF2, with 1 in the cell, a start in which a copy broke up ended 0.53 eV a cell lower, so that layer is at best metastable.", "In rev-vdW-DF2, with 12 in the cell, a start in which a copy rose out of contact with the slab ended 0.23 eV a cell lower, so that layer is at best metastable."], "whether_the_methods_agree_on_further_copies": {"margin_eV": 0.05, "on_each_member's_sign": {"agree": 6, "disagree": 1}, "on_each_pair's_order": {"agree": 21, "disagree": 0}}, "run_times": ["a search for a fragment's layers with the learned potential PET-MAD (104 atoms): 3,627 s on 16 vCPUs (AMD EPYC).", "anneals by molecular dynamics, and relaxations with a learned potential, and not DFT, 7 runs (74 to 96 atoms): 93 to 121 s each on one shared H100.", "relaxations with a learned potential, and not DFT, 7 runs (74 to 96 atoms): 1 to 2 s each on one shared H100.", "rev-vdW-DF2 relaxation of a slab in our DFT code, 28 runs (72 to 96 atoms): 31 to 323 s each on 16 vCPUs (AMD EPYC, Intel Xeon).", "rev-vdW-DF2 single point on a slab in our DFT code, with a search for lower electronic states, 9 runs (72 to 96 atoms): 14 to 686 s each on 16 vCPUs (AMD EPYC, Intel Xeon).", "r²SCAN+rVV10 single point on a slab in our DFT code, with a search for lower electronic states, 8 runs (72 to 96 atoms): 77 to 310 s each on 16 vCPUs (AMD EPYC, Intel Xeon).", "optB88-vdW single point on a slab in our DFT code, with a search for lower electronic states, 8 runs (72 to 96 atoms): 25 to 160 s each on 16 vCPUs (AMD EPYC, Intel Xeon).", "RPBE single point on a slab in our DFT code, with a search for lower electronic states, 8 runs (72 to 96 atoms): 24 to 101 s each on 16 vCPUs (AMD EPYC, Intel Xeon).", "rev-vdW-DF2 force constants of an adsorbate by finite differences in our DFT code, 7 runs (74 to 96 atoms): 113 to 355 s each on 16 vCPUs (AMD EPYC, Intel Xeon)."]}